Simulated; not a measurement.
{"formula": "LaNiGeSi2", "space_group": "I4mm", "property": "plasma frequency and Fermi velocity", "method": {"name": "r²SCAN", "program": "The DFT code and BoltzTraP2 26.3.1", "known_error": "In our tests on 28 metals, its plasma frequencies missed the measured ones by 13% in the median and were mostly too high, most of all in the magnets Fe and FeSn, at 1.7 and 2.6 times the measured."}, "notes": ["BoltzTraP2 interpolated the bands from 210 irreducible k-points. The sums over the Fermi surface are at 300 K, without spin–orbit coupling. The plasma frequency is Drude's, unscreened. All electrons are taken to have one mean free path λ, which isn't calculated. Correlations that make electrons heavier are left out."], "values": {"plasma_frequency_eV": 4.45, "rms_fermi_velocity_1e5_m_per_s": 8.12, "resistivity_times_mean_free_path_1e-16_ohm_m2": 20.9, "lowest_plasma_frequency_eV": 2.34, "highest_plasma_frequency_eV": 5.19, "resistivity_times_mean_free_path_along_best_axis_1e-16_ohm_m2": 15.8, "resistivity_times_mean_free_path_along_worst_axis_1e-16_ohm_m2": 57.4}, "structure": {"cell": {"a": 4.274, "c": 9.624}, "sites": [["La", "2a", 0, 0, 0], ["Ni", "2a", 0, 0, 0.3371], ["Ge", "2a", 0, 0, 0.5878], ["Si", "4b", 0, 0.5, 0.244]], "relaxed_in": "r²SCAN", "starting_structure": "a calculated one from the Open Quantum Materials Database"}, "ground_state": {"method": "r²SCAN", "program": "dft", "energy_above_hull_meV_per_atom": 41, "magnetic_order": "none"}, "notes_on_the_results": {"notes": ["The plasma frequency is 5.19 eV in the ab plane and 2.34 along c, with a root mean square of 4.45. On their own k-mesh, these sums have 0.20 states per eV and atom at the Fermi level.", "The resistivity times λ is 15.8 × 10⁻¹⁶ Ω m² in the ab plane and 57.4 along c, with a harmonic mean of 20.9."]}, "run_times": {"this_property": ["r²SCAN single point with band energies, 3 runs (5 atoms, 512 k-points): from 14 s (bands at 89 k-points) to 29 s (bands at 320 k-points) on 4 vCPUs (AMD EPYC), summing to 62 s.", "BoltzTraP2, band interpolation and Boltzmann transport, 2 runs (5 atoms): 8 s (4 bands, 89 irreducible k-points) and 9 s (5 bands, 210 irreducible k-points) on 4 vCPUs (AMD EPYC).", "Together these used 5.3 vCPU-minutes."]}}